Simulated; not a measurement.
{"formula": "Tl2HgMnBr6", "space_group": "P-1", "property": "magnetic ground state among collinear orders", "method": {"name": "r²SCAN+U+rVV10 (U = 1.7 eV on Mn)", "program": "dft", "known_error": "On oxides and halides with a U in our tests, it told rightly whether a magnet has a net moment or is an antiferromagnet in 158 of 184, missed measured ordered moments by 0.3 μB on average, and gave an order to 10 of 11 that really have none. Its competing phases and elements may have used any of our builds. Put on one zero, their energies agreed within 0.13 meV per atom in nine of ten, but about one magnetic run in fifty ended in another state."}, "notes": ["The moments are spins alone, and a site's is that within a sphere whose radius is about 0.4 of its atom's shortest bond.", "The values with spin–orbit coupling rest on a further run, with no atom moved and the spins started along c. All the others leave it out.", "In our tests on five chlorides and bromides, the gap in r²SCAN with a U was up to 1.5 eV too narrow."], "caution": "Some of these results are doubtful; see the notes after them.", "values": {"magnetic_order": "antiferromagnetic", "kind_of_order_is_decided_in_this_method": true, "net_moment_μB_per_formula_unit": 0.0, "site_moments_μB": {"Mn": [4.49, -4.49]}, "with_spin_orbit": {"sizes_of_spin_moments_μB": {"Mn": 4.49}}, "without_it_on_the_same_k_points": {"sizes_of_spin_moments_μB": {"Mn": 4.49}}, "list_of_orders": [{"order": "the ground state's order (spins opposed in all of the Mn–Mn pairs at 7.22 Å, all at 7.36 Å and all at 7.69 Å)", "energy_meV_per_magnetic_atom": -12.9}, {"order": "spins opposed in all of the Mn–Mn pairs at 7.22 Å, none at 7.36 Å and all at 7.69 Å", "energy_meV_per_magnetic_atom": -10.1}, {"order": "spins opposed in none of the Mn–Mn pairs at 7.22 Å, all at 7.36 Å and none at 7.69 Å", "energy_meV_per_magnetic_atom": -9.5}, {"order": "spins opposed in none of the Mn–Mn pairs at 7.22 Å, all at 7.36 Å and all at 7.69 Å", "energy_meV_per_magnetic_atom": -8.6}, {"order": "parallel spins", "energy_meV_per_magnetic_atom": 0}]}, "structure": {"cell": {"a": 7.249, "b": 7.394, "c": 7.691, "alpha": 94.65, "beta": 115.96, "gamma": 117.78}, "sites": [["Tl", "2i", 0.4742, 0.2335, 0.7199], ["Hg", "1a", 0, 0, 0], ["Mn", "1g", 0, 0.5, 0.5], ["Br", "2i", 0.0155, 0.7862, 0.3109], ["Br", "2i", 0.1207, 0.778, 0.8468], ["Br", "2i", 0.4774, 0.6821, 0.6781]], "relaxed_in": "r²SCAN+U+rVV10 (U = 1.7 eV on Mn)", "starting_structure": "a calculated one from the Alexandria database"}, "ground_state": {"method": "r²SCAN+U+rVV10", "program": "dft", "energy_above_hull_meV_per_atom": 50}, "notes_on_the_results": {"notes": ["By their coarse meshes of k-points, the list's energies can be several meV off.", "Spins are opposed in all of the Mn–Mn pairs at 7.25 Å and in all at 7.39 Å. The spins form alternating (−1 1 1) layers, 5.1 Å apart. With its spins parallel, the net moment is 5.00 μB per formula unit, which counts the spin outside the spheres too.", "This is the lowest state found from eight collinear starts. The list's distances and energies, per Mn, are from rougher runs with fewer k-points, on the structure relaxed from parallel spins. With the two compared states relaxed and with the full k-points, this state lies 13.8 meV per Mn below parallel spins. The list leaves out further states, from −8.2 up."]}}